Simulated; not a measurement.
{"formula": "TlInP2S6", "space_group": "P-1", "property": "spin–orbit splittings at the band edges", "method": {"name": "r²SCAN with spin–orbit coupling", "program": "dft", "known_error": "In our tests on 11 semiconductors with no atom heavier than tellurium, r²SCAN's split-off energies were typically 5% under the measured ones (in Carrier and Wei, arXiv:cond-mat/0403409), while its gaps are usually too narrow, and its spin splittings have had only one test against measurement (Sakano et al., arXiv:1205.3005)."}, "notes": ["The bands, and so the gap, were made self-consistent with spin–orbit coupling, with no atom moved.", "The crystal has an inversion, which with time reversal keeps every level twofold, so no band's spins are split.", "Coordinates of k are in the reciprocal axes of the conventional cell.", "The remaining notes are on the crystal's structure and ground state.", "The gap in r²SCAN+rVV10 is typically 20 to 30% too narrow, by our tests."], "values": {"r²SCAN_gap_without_the_coupling_eV": 2.27, "r²SCAN_gap_with_the_coupling_eV": 2.24, "valence_top_at": "zone-boundary point k = (0, 0.5, 0)", "conduction_bottom_at": "near k = (−0.5, 0.4, 0.33)", "valence_spin_splitting_meV": 0, "valence_spin_splitting_coefficient_α_eV_Å": 0, "conduction_spin_splitting_meV": 0, "conduction_spin_splitting_coefficient_α_eV_Å": 0}, "structure": {"cell": {"a": 6.166, "b": 7.329, "c": 11.646, "alpha": 101.45, "beta": 93.53, "gamma": 112.22}, "sites": [["Tl", "2i", 0.1981, 0.323, 0.0387], ["In", "2i", 0.2945, 0.0752, 0.5924], ["P", "2i", 0.0712, 0.6527, 0.2981], ["P", "2i", 0.202, 0.9483, 0.2457], ["S", "2i", 0.0441, 0.2791, 0.5398], ["S", "2i", 0.0834, 0.9779, 0.7698], ["S", "2i", 0.1861, 0.5497, 0.8255], ["S", "2i", 0.3245, 0.9136, 0.0939], ["S", "2i", 0.3564, 0.5805, 0.3188], ["S", "2i", 0.4622, 0.1468, 0.3866]], "relaxed_in": "r²SCAN+rVV10", "starting_structure": "a calculated one from the Open Quantum Materials Database"}, "ground_state": {"method": "r²SCAN+rVV10", "program": "dft", "energy_above_hull_meV_per_atom": 0, "magnetic_order": "none"}, "notes_on_the_results": {"notes": ["Without the coupling, neither edge is a threefold level that lies clear of the other bands, so no split-off energy is given."]}, "run_times": {"this_property": ["r²SCAN single point (20 atoms, 24 k-points): 16 s on 4 vCPUs (Intel Xeon).", "r²SCAN single point (20 atoms, 90 k-points): 33 s on 16 vCPUs (Intel Xeon).", "r²SCAN single point with band energies, 3 runs (20 atoms, 24 k-points): from 10 s (bands at 30 k-points) to 24 s (bands at 114 k-points) on 16 vCPUs, summing to 49 s.", "r²SCAN+SOC single point with band energies (20 atoms, 24 k-points, with a search for the band edges over many further k-points): 51 s on 16 vCPUs (Intel Xeon).", "Together these used 37 vCPU-minutes."]}}